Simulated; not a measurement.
{"formula": "LiPd", "space_group": "P-6m2", "property": "phonon spectrum", "method": {"name": "harmonic phonons by finite displacements in r²SCAN", "program": "The DFT code for the forces and phonopy 4.13 for the interpolation, with our own scripts for the force constants and sums", "known_error": "In our tests on crystals that r²SCAN makes metals without moments, the entropy at 298 K was typically 2% from the measured one and at worst 13% too low (13 crystals), the highest optical frequency at Γ, without any longitudinal shift, typically 4% and at worst 14% (14), and the zone's boundary wasn't tested."}, "notes": ["The force constants are from frozen waves at 12 distinct wavevectors, on a superlattice that is at least 11 Å across.", "The electrons are smeared by 0.15 eV, which weakens any anomaly that comes from the Fermi surface.", "The sums over the modes are given whether or not the crystal survives to each temperature, and leave out anharmonicity, thermal expansion and the electrons' part.", "The k-points can move a metal's low modes far: in our tests a denser mesh raised one by half in one metal, and made a large imaginary one real in another.", "An instability that the Fermi surface causes between the calculated wavevectors could be missed, as could a weak one to a uniform strain.", "The Debye temperature is that of a Debye spectrum with the same mean frequency, and can lie far from the usual one, which rests on the sound waves.", "The dispersion's lines are in the reciprocal axes of the conventional cell, and run from Γ up to the wave that doubles the primitive cell. A point with * is interpolated, which is least sure for the lowest branches, and can make a real mode imaginary."], "values": {"has_imaginary_modes": false, "highest_frequency_cm-1": 458, "optical_frequencies_at_gamma_cm-1": [190, 190, 397], "frequencies_at_zone_boundary_cm-1": {"A": [49, 49, 113, 184, 184, 435], "M": [105, 115, 188, 269, 376, 458], "L": [115, 120, 171, 265, 385, 421]}, "dispersion_cm-1": {"(ζ, 0, 0)": {"ζ = 0": [0, 0, 0, 190, 190, 397], "ζ = 1/8*": [28, 40, 82, 204, 252, 395], "ζ = 1/4": [65, 75, 142, 234, 357, 389], "ζ = 3/8*": [98, 100, 177, 260, 381, 432], "ζ = 1/2": [105, 115, 188, 269, 376, 458]}, "(ζ, ζ, 0)": {"ζ = 0": [0, 0, 0, 190, 190, 397], "ζ = 1/6*": [76, 101, 147, 260, 374, 387], "ζ = 1/4": [111, 140, 171, 322, 376, 418], "ζ = 1/3*": [122, 164, 166, 371, 378, 396], "ζ = 1/2": [105, 115, 188, 269, 376, 458]}, "(0, 0, ζ)": {"ζ = 0": [0, 0, 0, 190, 190, 397], "ζ = 1/8*": [18, 18, 44, 189, 189, 406], "ζ = 1/4": [34, 34, 80, 187, 187, 423], "ζ = 3/8*": [45, 45, 104, 185, 185, 433], "ζ = 1/2": [49, 49, 113, 184, 184, 435]}}, "density_of_states": {"bin_width_cm-1": 25, "percent_of_modes": [0, 1, 4, 7, 19, 7, 9, 4, 2, 3, 5, 4, 3, 3, 3, 16, 8, 2, 0]}, "mean_frequency_cm-1": 231, "mean_frequency_by_element_cm-1": {"Li": 338, "Pd": 124}, "debye_temperature_of_the_mean_frequency_K": 443, "widest_gap_cm-1": 0, "zero_point_energy_meV_per_atom": 43.0, "vibrational_free_energy_meV_per_atom": {"50 K": 43, "100 K": 40, "200 K": 25, "298 K": 0, "600 K": -115, "1000 K": -327}, "vibrational_entropy_J_per_K_mol_atoms": {"50 K": 2.6, "100 K": 8.6, "200 K": 19.7, "298 K": 28.0, "600 K": 44.3, "1000 K": 56.8}, "isochoric_heat_capacity_J_per_K_mol_atoms": {"50 K": 5.5, "100 K": 12.3, "200 K": 19.4, "298 K": 22.0, "600 K": 24.1, "1000 K": 24.7}, "isochoric_specific_heat_at_298_K_J_per_g_K": 0.389, "mean_on_site_force_constant_N_per_m": {"Li": 49, "Pd": 111}, "rms_displacement_along_one_axis_at_298_K_Å": {"Li": 0.125, "Pd": 0.087}, "rms_displacement_along_one_axis_at_0_K_Å": {"Li": 0.089, "Pd": 0.038}, "rms_displacement_by_axis_at_298_K_Å": {"Li": {"c": 0.116, "perpendicular to c": 0.129}, "Pd": {"c": 0.095, "perpendicular to c": 0.082}}}, "structure": {"cell": {"a": 2.772, "c": 4.123}, "sites": [["Li", "1a", 0, 0, 0], ["Pd", "1d", "1/3", "2/3", 0.5]], "relaxed_in": "r²SCAN", "starting_structure": "a measured one from the Crystallography Open Database"}, "ground_state": {"method": "r²SCAN", "program": "dft", "energy_above_hull_meV_per_atom": 0, "magnetic_order": "none"}, "notes_on_the_results": {"notes": ["The zone's boundary is listed only where a wave doubles the cell. The softest mode there has 100% of its kinetic energy on Pd, and moves the atoms mostly perpendicular to c. Pd moves furthest.", "The spectrum has no gap wider than 6 cm⁻¹."]}, "run_times": {"this_property": ["r²SCAN single point (2 atoms, 11,520 k-points): 24 s on 4 vCPUs (Intel Xeon).", "r²SCAN single point, 27 runs: from 18 s (2 atoms, 11,520 k-points) to 1.8 min (8 atoms, 2,880 k-points) on 16 vCPUs, summing to 24 min.", "phonopy, phonon spectrum and thermal properties from given force constants (2 atoms): 2 s on 4 vCPUs (Intel Xeon).", "phonopy, phonon density of states from given force constants (2 atoms): 2 s on 4 vCPUs (Intel Xeon).", "phonopy, phonon dispersion from given force constants (2 atoms): 2 s on 4 vCPUs (Intel Xeon).", "Together these used 6.3 vCPU-hours."]}}